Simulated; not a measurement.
{"material": "AlN with Lu on 8.33% of the cation sites, as a (0001) film at -3% biaxial strain", "wanted": "its permittivity, stiffness and piezoelectric constants", "series": ["AlN with 4 X on cation sites, in a cell of 48 formula units, as a film at -3% strain: the element X changes", "AlN with 4 Lu on cation sites, in a cell of 48 formula units, as a film: the strain changes", "AlN with n Lu on cation sites, in a cell of 48 formula units, as a film at -3% strain: the number n changes"], "method": "Plane-wave PAW DFT in our DFT code, at 0 K, in a neutral periodic cell of 48 formula units, Al44Lu4N48, with a smooth cutoff centred at 570 eV (510 in HSE06). Structures were searched with the learned potential PET-MAD, and relaxed on the forces of r²SCAN+rVV10. The cations are in one fixed quasi-random arrangement. The film is a bulk cell with no surfaces, whose plane is held at this strain from the same composition's stress-free wurtzite phase (positive is tensile). Its height is free. Values in r²SCAN, PBEsol and LDA are each relaxed again in that functional, on its own lattice. Gaps are between the last filled and the first empty level on four k-points that include Γ, after a search for lower electronic states, and HSE06's are on the r²SCAN+rVV10 structures. Optical permittivities and Born charges are by perturbation theory, on k-points that our DFT code refines. The ions' harmonic response, the stiffness and the Berry phases are by finite differences on the k-point (¼, ¼, ¼).", "definitions": "Permittivities are relative and at fixed strain, stiffnesses are at fixed field, and piezoelectric constants are the proper ones. All are those of one domain, with no part from moving walls, hopping defects or a change of phase. Axis 3 is c, from a cation to the anion that it bonds along c, and the tensors are averaged about it. d33f = e33/C33 and e31f = e31 − e33·C13/C33 are a clamped film's, kt² = e33²/(e33² + ε₀·ε33·C33), and the sound speed is the longitudinal one at open circuit. Stiffnesses are the slopes of the stress in the strained state, and C13 is that of σ3. The effective polar frequency is that at which one vibration with all the Born charges' strength would give the ions' part of the permittivity. The shifts are means along axis 3, for a field or a strain along it, and linearity is tested only there. Coordinations are Hoppe's effective ones.", "known_errors": ["Mean errors of r²SCAN+rVV10 against measurements at room temperature, with marks that were set beforehand: undoped wurtzites' stiffness, 5% on 15 values (mark 10%); undoped wurtzites' piezoelectric constants, 17% on 6 values (mark 20%); undoped wurtzites' static permittivity, 8% on 5 values (mark 15%); AlScN's stiffness, 5% on 14 values (mark 10%) and 8% on 6 changes with doping (mark 50%); AlScN's piezoelectric constants e, 10% on 11 values (mark 20%) and 22% on 2 changes with doping (mark 50%); AlScN's piezoelectric constants d, 13% on 7 values (mark 30%); d33 in wurtzite alloys other than AlScN, 57% on 4 values (mark 30%), which misses; their gain in d33, 37% on 6 changes with doping (mark 50%); AlN alloys' coupling, 36% on 7 values (mark 30%) and 65% on 2 changes with doping (mark 50%), which misses; AlN alloys' sound speed, 6% on 5 values (mark 7%) and 20% on 3 changes with doping (mark 50%); AlN alloys' static permittivity, 19% on 8 values (mark 20%); wurtzites' optical permittivity, 12% on 11 values (mark 10%) and 37% on 5 changes with doping (mark 50%), which misses.", "For AlN and its alloys alone, the sizes were off by these amounts: static permittivity −35 to +15% (9 values); constants e −13 to +24% (14 values); constants d −22 to +28% (9 values); coupling −4 to +94% (7 values); stiffness −16 to +14% (19 values); optical permittivity −6 to −3% (3 values).", "Most alloys' measured values are films' or resonators', and laboratories differ by up to about half, so that error may not all be the method's. Strained films, GaN's piezoelectric constants and hosts other than AlN, GaN and ZnO weren't checked against measurements.", "Against denser k-meshes, in three alloys, the semilocal permittivities, stiffnesses and e33 moved by 0.2% at most, and the shears' e by under 2%.", "In 8 polar cells VASP, along our DFT code's patterns of shifts, differed on average by 12.6% in the ions' part of ε33, 1.2% in e33 and 0.3% in C33.", "In 12 nitride alloys, the standard deviation between two or three quasi-random arrangements was 0 to 8% in e33, 1 to 12% in d33f and 0 to 5% in ε33."], "phases": {"wurtzite": {"static_permittivity_33": {"r²SCAN+rVV10": 9.24, "r²SCAN": 9.28, "PBEsol": 9.83, "LDA": 9.59}, "static_permittivity_11": {"r²SCAN+rVV10": 7.84, "r²SCAN": 7.84, "PBEsol": 8.36, "LDA": 8.19}, "optical_permittivity_33": {"r²SCAN+rVV10": 4.61, "r²SCAN": 4.6, "PBEsol": 5.03, "LDA": 4.94}, "optical_permittivity_11": {"r²SCAN+rVV10": 4.38, "r²SCAN": 4.36, "PBEsol": 4.77, "LDA": 4.69}, "e33_C_per_m2": {"r²SCAN+rVV10": 1.08, "r²SCAN": 1.04, "PBEsol": 1.12, "LDA": 1.17}, "e31_C_per_m2": {"r²SCAN+rVV10": -0.76, "r²SCAN": -0.74, "PBEsol": -0.77, "LDA": -0.79}, "e15_C_per_m2": {"r²SCAN+rVV10": -0.54, "r²SCAN": -0.52, "PBEsol": -0.56, "LDA": -0.58}, "d33f_pm_per_V": {"r²SCAN+rVV10": 2.63, "r²SCAN": 2.54, "PBEsol": 2.93, "LDA": 2.94}, "e31f_C_per_m2": {"r²SCAN+rVV10": -1.09, "r²SCAN": -1.05, "PBEsol": -1.13, "LDA": -1.18}, "thickness_coupling_kt2_percent": {"r²SCAN+rVV10": 3.4, "r²SCAN": 3.1, "PBEsol": 3.6, "LDA": 3.9}, "C33_GPa": {"r²SCAN+rVV10": 409, "r²SCAN": 408, "PBEsol": 381, "LDA": 400}, "C11_GPa": {"r²SCAN+rVV10": 415, "r²SCAN": 414, "PBEsol": 385, "LDA": 402}, "C12_GPa": {"r²SCAN+rVV10": 180, "r²SCAN": 177, "PBEsol": 172, "LDA": 182}, "C13_GPa": {"r²SCAN+rVV10": 125, "r²SCAN": 123, "PBEsol": 123, "LDA": 131}, "C44_GPa": {"r²SCAN+rVV10": 96, "r²SCAN": 97, "PBEsol": 86, "LDA": 89}, "sound_speed_along_c_km_per_s": {"r²SCAN+rVV10": 9.96, "r²SCAN": 9.95, "PBEsol": 9.67, "LDA": 9.79}, "gap_eV": {"r²SCAN+rVV10": 4.66, "r²SCAN": 4.67, "PBEsol": 3.94, "LDA": 4.2, "HSE06": 5.44}, "lattice_constants_A": {"r²SCAN+rVV10": [3.062, 5.111], "r²SCAN": [3.066, 5.117], "PBEsol": [3.07, 5.123], "LDA": [3.045, 5.083]}, "what_explains_them_in_r²SCAN+rVV10": {"c_over_a": 1.669, "mean_u": 0.3746, "least_and_most_buckling_of_a_column_A": [0.51, 0.7], "volume_per_cation_site_A3": 20.75, "density_g_per_cm3": 4.268, "by_element": {"Al": {"coordination": 4.0, "bond_A": 1.871, "bader_charge_e": 2.5, "born_charge_11_33_e": [2.55, 2.68], "shift_against_N_pm_per_MV_per_cm": 0.19, "shift_against_N_pm_per_percent_of_strain": 0.65}, "Lu": {"coordination": 4.0, "bond_A": 2.105, "bader_charge_e": 1.91, "born_charge_11_33_e": [2.87, 2.98], "shift_against_N_pm_per_MV_per_cm": 0.23, "shift_against_N_pm_per_percent_of_strain": 2.5}, "N": {"coordination": 3.9, "bond_A": 1.878, "bader_charge_e": -2.45, "born_charge_11_33_e": [-2.58, -2.71]}}, "mean_stress_in_the_plane_GPa": -14.3, "effective_polar_frequency_11_33_per_cm": [693, 629], "ions'_part_of_the_permittivity_33": {"linear": 4.63, "between fields of ±1 MV/cm": 4.63}, "with_the_ions_clamped": {"e33_C_per_m2": -0.61, "C33_GPa": 500}, "ions'_part_of_e33_C_per_m2": {"linear": 1.69, "between strains of ±0.5%": 1.69}}}}, "changes": {"from": "AlN with Lu on 8.33% of the cation sites, as a (0001) film at 0% biaxial strain", "the wurtzite phase's static permittivity along c": {"r²SCAN+rVV10": -0.69, "r²SCAN": -0.67, "PBEsol": -0.77, "LDA": -0.74, "methods_agree_on_the_sign": "yes"}, "the wurtzite phase's e33, in C/m²": {"r²SCAN+rVV10": -0.63, "r²SCAN": -0.61, "PBEsol": -0.66, "LDA": -0.68, "methods_agree_on_the_sign": "yes"}, "the wurtzite phase's d33 with its plane clamped, in pm/V": {"r²SCAN+rVV10": -2.54, "r²SCAN": -2.47, "PBEsol": -2.95, "LDA": -2.9, "methods_agree_on_the_sign": "yes"}, "the wurtzite phase's thickness coupling kt², in %": {"r²SCAN+rVV10": -5.7, "r²SCAN": -5.5, "PBEsol": -6.4, "LDA": -6.7, "methods_agree_on_the_sign": "yes"}, "the wurtzite phase's C33, in GPa": {"r²SCAN+rVV10": 79, "r²SCAN": 78, "PBEsol": 78, "LDA": 83, "methods_agree_on_the_sign": "yes"}}, "r²SCAN+rVV10_structure_of_the_wurtzite_phase": {"cell_A": [[9.185, 0.0, 0.0], [0.0, 10.606, 0.0], [0.0, 0.0, 10.222]], "fractional_positions": {"Al": "0.9986 0.0020 0.0000; 0.1649 0.2505 0.9991; 0.0015 0.1673 0.2497; 0.1602 0.4158 0.2466; 0.9949 0.9993 0.4991; 0.1604 0.2516 0.4987; 0.9997 0.1667 0.7488; 0.1621 0.4171 0.7545; 0.9980 0.5008 0.9995; 0.1641 0.7498 0.0008; 0.0023 0.6674 0.2490; 0.1618 0.9165 0.2448; 0.9940 0.4987 0.5005; 0.1601 0.7531 0.4985; 0.0013 0.6653 0.7496; 0.1616 0.9154 0.7564; 0.3322 0.0003 0.0000; 0.5006 0.2467 0.0069; 0.3298 0.1707 0.2460; 0.5049 0.4102 0.2456; 0.5062 0.2462 0.4926; 0.3305 0.1622 0.7541; 0.3302 0.5023 0.0090; 0.4974 0.7516 0.9950; 0.3292 0.6754 0.2471; 0.5003 0.9203 0.2433; 0.5043 0.7536 0.5068; 0.3281 0.6715 0.7539; 0.5014 0.9165 0.7564; 0.6684 0.0008 0.9989; 0.8334 0.2496 0.9990; 0.6699 0.1641 0.2493; 0.8366 0.4118 0.2504; 0.6737 0.9969 0.4982; 0.8335 0.2485 0.4987; 0.6681 0.1597 0.7468; 0.8383 0.4151 0.7506; 0.6700 0.4987 0.0029; 0.8369 0.7526 0.9955; 0.8381 0.9205 0.2484; 0.6761 0.4973 0.5041; 0.8365 0.7505 0.5068; 0.6707 0.6692 0.7494; 0.8357 0.9174 0.7503", "Lu": "0.3344 0.0005 0.4991; 0.5009 0.4099 0.7569; 0.3321 0.5019 0.4889; 0.6660 0.6704 0.2536", "N": "0.0005 0.0048 0.1844; 0.1644 0.2516 0.1831; 0.9983 0.1638 0.4372; 0.1433 0.4095 0.4278; 0.0004 0.0012 0.6865; 0.1673 0.2505 0.6878; 0.9997 0.1673 0.9348; 0.1657 0.4175 0.9414; 0.9972 0.5018 0.1848; 0.1636 0.7504 0.1845; 0.9977 0.6638 0.4374; 0.1467 0.9119 0.4275; 0.0003 0.4992 0.6871; 0.1636 0.7530 0.6862; 0.0006 0.6656 0.9346; 0.1638 0.9163 0.9419; 0.3301 0.0030 0.1899; 0.5016 0.2434 0.1893; 0.3305 0.1872 0.4278; 0.5239 0.4088 0.4314; 0.3301 0.9951 0.7089; 0.4982 0.2262 0.6756; 0.3332 0.1687 0.9400; 0.4975 0.4163 0.9643; 0.3328 0.5020 0.2001; 0.4829 0.7602 0.1747; 0.3342 0.6923 0.4307; 0.5214 0.9094 0.4263; 0.3178 0.5085 0.6962; 0.4984 0.7508 0.6935; 0.3304 0.6670 0.9392; 0.5015 0.9191 0.9399; 0.6698 0.9998 0.1839; 0.8354 0.2472 0.1860; 0.6716 0.1612 0.4349; 0.8346 0.4134 0.4363; 0.6682 0.9943 0.6857; 0.8322 0.2488 0.6862; 0.6659 0.1676 0.9347; 0.8339 0.4153 0.9359; 0.6719 0.4853 0.1834; 0.8511 0.7603 0.1782; 0.6688 0.6651 0.4624; 0.8350 0.9130 0.4359; 0.6834 0.5056 0.6867; 0.8380 0.7525 0.6918; 0.6673 0.6665 0.9395; 0.8339 0.9191 0.9348"}}, "run_times": ["one phase's search with PET-MAD, and its r²SCAN+rVV10 relaxations in our DFT code (96 atoms): 211 s on 4 vCPUs (AMD EPYC).", "one phase's search with PET-MAD, and its r²SCAN+rVV10 relaxations in our DFT code (96 atoms): 113 s on 8 vCPUs (AMD EPYC).", "one phase's r²SCAN+rVV10 relaxations in our DFT code as a clamped film, with starts and steps from PET-MAD (96 atoms): 185 s on 8 vCPUs (Intel Xeon).", "r²SCAN+rVV10 relaxations and responses to fields and strains, for 1 phase, in our DFT code (96 atoms): 620 s on 16 vCPUs (Intel Xeon).", "the phases relaxed again in r²SCAN, in our DFT code, with steps from PET-MAD (96 atoms): 196 s on 8 vCPUs (Intel Xeon).", "r²SCAN relaxations and responses to fields and strains, for 1 phase, in our DFT code (96 atoms): 1,542 s on 16 vCPUs (Intel Xeon).", "the phases relaxed again in PBEsol, in our DFT code, with steps from PET-MAD (96 atoms): 58 s on 8 vCPUs (Intel Xeon).", "PBEsol relaxations and responses to fields and strains, for 1 phase, in our DFT code (96 atoms): 1,171 s on 16 vCPUs (Intel Xeon).", "the phases relaxed again in LDA, in our DFT code, with steps from PET-MAD (96 atoms): 59 s on 8 vCPUs (Intel Xeon).", "LDA relaxations and responses to fields and strains, for 1 phase, in our DFT code (96 atoms): 720 s on 16 vCPUs (Intel Xeon).", "HSE06 single points in our DFT code, with a search for lower electronic states (96 atoms): 173 s on 16 vCPUs (Intel Xeon 6975P-C)."]}